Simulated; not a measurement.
{"formula": "CsLiOs2O8", "space_group": "C2/m", "property": "effective masses", "method": {"name": "r²SCAN without spin–orbit coupling or phonons, as the bare bands' conductivity masses, averaged over each edge's carriers at 300 K", "program": "The DFT code and BoltzTraP2 26.3.1"}, "notes": ["A carrier's mass is the harmonic mean over directions.", "The distance to the next band is the least at one k-point, among the states within 0.1 eV of the edge.", "The masses are averaged over magnetic domains.", "Spin–orbit coupling on its heavy atoms can change the masses markedly.", "The moments are held in their order, which a real crystal may have lost at 300 K. Another order, even of nearly the same energy, can halve or double a heavy mass.", "Values are capped at 50 mₑ. A heavier mass is only rough, and the interpolation's noise can make it far too light.", "The remaining notes are on the crystal's structure and ground state.", "r²SCAN can choose the wrong magnetic order, or give one to a crystal that really has none."], "caution": "Some of these results are doubtful; see the notes after them.", "structure": {"cell": {"a": 8.433, "b": 5.96, "c": 8.622, "beta": 96.85}, "sites": [["Cs", "2a", 0, 0, 0], ["Li", "2c", 0, 0, 0.5], ["Os", "4i", 0.3879, 0, 0.6919], ["O", "4i", 0.2446, 0, 0.5309], ["O", "4i", 0.3353, 0, 0.8814], ["O", "8j", 0.007, 0.2494, 0.3198]], "relaxed_in": "r²SCAN", "starting_structure": "a calculated one from the Alexandria database"}, "values": {"electron_mass_mₑ": 6.5, "electron_masses_by_direction_mₑ": {"at 3° from a": 4.1, "along b": 5.8, "at 3° from the normal to the ab plane": 25}, "electron_density_of_states_mass_mₑ": 6.1, "effective_density_of_conduction_states_at_300_K_per_cm3": 3.8e+20, "distance_to_the_next_conduction_band_of_its_spin_eV": 0.07, "hole_mass_mₑ": 32, "hole_masses_by_direction_mₑ": {"at 9° from [101]": 24, "along b": 25, "at 7° from [10−1]": "over 50"}, "hole_density_of_states_mass_mₑ": 13, "effective_density_of_valence_states_at_300_K_per_cm3": 1.2e+21, "distance_to_the_next_valence_band_of_its_spin_eV": 0.0}, "ground_state": {"method": "r²SCAN", "program": "dft", "energy_above_hull_meV_per_atom": 26, "magnetic_order": "antiferromagnetic"}, "notes_on_the_results": {"notes": ["Holes: 23.7 mₑ at 9° from [101], 25.0 along b and 93 at 7° from [10−1], with a harmonic mean of 32.3. Their density-of-states mass, with all bands and valleys, is 13.4 mₑ. At the edge's own wavevector, the next band of its spin lies 0.10 eV lower. Among the states within 0.1 eV of the edge, that vertical distance falls to zero.", "The gap of these bands, 0.50 eV, is well under HSE06's, 1.76, but HSE06 can overstate the gaps of such compounds, so either may be the nearer.", "The real crystal may be a metal, without these band edges.", "The magnetic cell is twice as large as the crystal's primitive cell. That folds the bands, so the next band can be the same one, brought from another wavevector.", "A check of the slopes at some points suggests that the interpolation makes the holes about 10% too heavy.", "The remaining notes are on the crystal's structure and ground state.", "In r²SCAN, a gap as narrow as this crystal's is often half the real one, or less."], "on_the_method": {"known_error": "We have no test on magnets or on bands as narrow as its electrons' and holes', whose masses depend strongly on the functional, and whose real carriers often hop as small polarons."}}, "run_times": {"this_property": ["r²SCAN single point with band energies, 4 runs (24 atoms, 120 k-points, spin-polarised): from 26 s (bands at 68 k-points) to 2.1 min (bands at 320 k-points) on 16 vCPUs, summing to 6.4 min.", "BoltzTraP2, band interpolation and Boltzmann transport (24 atoms, 10 bands, 328 irreducible k-points): 3 s on 4 vCPUs (AMD EPYC).", "Together these used 1.7 vCPU-hours."]}}